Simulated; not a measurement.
{"material": "NbSn₂ on GaN(0001)", "family": "contacts to nitride semiconductors", "design": {"semiconductor": "GaN", "face": "(0001)", "contact": "NbSn2"}, "name": "NbSn₂ on GaN(0001)", "semiconductor": "GaN", "semiconductor_face": "(0001)", "contact": "NbSn2", "contact_structure": "relaxed from COD 1528219", "contact_space_group": "Fddd", "spin": "none, so any magnetic order is left out", "terminating_element": null, "segregated_element": null, "method": "Periodic cells of alternating semiconductor and contact, each with two interfaces and its own orientation of the contact, which takes the strain. The learned potential PET-MAD chose each cell's endings and arrangement. Our DFT code then relaxed all but the semiconductor's middle in r²SCAN (PAW, 480 eV). A barrier joins r²SCAN's Fermi level to the bulk's HSE06 band edges through the electrostatic potential in that middle, with spin–orbit coupling in the valence edge. It is the named face's, and the interface energy is the mean of that face's and the opposite one's. The interface energy is against the bulk semiconductor and the strained contact, whose strain energy is the learned potential's, at the chemical potentials given, which are in the middle of any range that is left free, and against the pure element for any added atoms. That with no reservoir has each cell at the potentials that favour it least, of those that the two crystals allow. A relaxation has settled once its forces are under 0.12 eV/Å and the next step promises under 0.03 eV, or once they are under 0.35 eV/Å and two steps have gained under 0.03 eV.", "check_against_measurements": {"summary": "This method failed its comparison with measurements on such contacts. Against published electron barriers of 13 contacts on GaN and AlN, it was 1.16 eV off (root mean square), though studies of n-type and p-type layers differ by more than that among themselves. Within one study, the difference between two contacts was 1.00 eV off, which is worse than the 0.42 eV of predicting none. AlGaN₂, BN, most compounds and interface energies are unchecked. That comparison came before the search was made to favour stoichiometric faces, and a rerun of most of its cases was still worse than predicting none. The calculated gaps of GaN and AlN are 3.15 and 5.61 eV, against a measured 3.43 (Liu et al., MRS Proceedings) and 6.02 (Physical Review B 82, 075208, 2010). So these values are this method's, and aren't known to be a real contact's.", "properties": {}}, "notes": ["with one cell, the barrier is that of the arrangement found, and another search could give a different one", "on this polar face the barrier is rough, as the potential's slope in the semiconductor's middle is followed in a straight line to the face", "every interface is clean and at 0 K; the search lets the outer 3 to 4 Å of each crystal mix, which for a reactive metal can take up most or all of the contact, as that may be only 11 Å thick", "the search is short and can miss the lowest arrangement, and the barriers have no image lowering or band bending", "the k-mesh is shifted to leave out the zone's centre, so states at a band's very edge aren't sampled; a negative barrier means that the Fermi level lies in the band, and its size is rough", "VASP supplied the band edges' small steps from the k-mesh to the true extrema, and the spin–orbit shift", "in choosing the cells, any more or less N than a stoichiometric face has was priced at whichever end of the semiconductor's range of chemical potentials favours it least", "the search could add or remove outer atoms, so the element that meets the contact needn't be the one that usually ends this face"], "electron_barrier_eV": 1.41, "hole_barrier_eV": 1.74, "hse06_band_gap_eV": 3.15, "interface_energy_J_per_m2": 1.56, "interface_energy_with_no_reservoir_J_per_m2": 1.89, "values_are": "means over the cells", "cells_without_a_result": 0, "barrier_standard_error_eV": 0.27, "barrier_standard_error_is": "from the 0.27 eV by which such a contact's cells usually scatter", "chemical_potentials_against_the_elements_eV": {"Ga": -0.65, "N": -0.65, "Nb": -0.3, "Sn": -0.15}, "cells": [{"contact_face": "(001)", "contact_strains_percent": [-3.1, -3.2], "area_angstrom2": 26.4, "formula": "Ga25N26Nb9Sn15", "electron_barrier_eV": 1.41, "hole_barrier_eV": 1.74, "interface_energy_J_per_m2": 1.56, "rough_electron_barrier_at_the_opposite_face_eV": 2.05, "depth_of_the_deepest_atom_whose_bonding_differs_from_the_bulks_angstrom": 5.2, "k_mesh": [6, 6, 1], "largest_force_eV_per_angstrom": 0.11, "relaxation_settled": true, "thickest_mixed_layer_angstrom": 1.2, "contact_atoms": 24, "contact_atoms_over_3.6_angstrom_from_the_semiconductors": 15, "structure_from_the_learned_potential": {"lattice_angstrom": [[0.0, 5.523, 0.0], [-4.783, -2.761, 0.0], [0.013, -1.967, 41.816]], "species": ["Nb", "Nb", "Sn", "Sn", "Sn", "N", "N", "N", "Ga", "Ga", "Ga", "N", "N", "N", "Ga", "Ga", "Ga", "N", "N", "N", "Ga", "Ga", "Ga", "N", "N", "N", "Ga", "Ga", "Ga", "N", "N", "N", "Ga", "Ga", "Ga", "N", "N", "N", "Ga", "Ga", "Ga", "N", "N", "N", "Ga", "Ga", "Ga", "Ga", "N", "N", "Ga", "Ga", "N", "N", "N", "Nb", "Ga", "Nb", "Nb", "Sn", "Sn", "Sn", "Sn", "Nb", "Nb", "Sn", "Sn", "Sn", "Sn", "Nb", "Nb", "Sn", "Sn", "Sn", "Sn"], "cartesian_positions_angstrom": [[-2.394, -1.384, -15.115], [-0.001, 2.76, -15.081], [-0.004, -0.0, -14.539], [-1.664, 2.625, -12.76], [-3.114, 0.127, -12.759], [-1.589, 2.768, -10.669], [-3.189, -0.006, -10.668], [-4.776, 2.759, -10.691], [-4.777, -0.985, -10.06], [-1.534, -0.89, -10.061], [-3.24, 1.873, -10.045], [-1.598, 4.598, -8.098], [-4.78, -0.912, -8.097], [-3.18, 1.837, -8.09], [0.001, 0.002, -7.471], [-3.185, -0.001, -7.464], [-1.59, 2.763, -7.464], [-3.187, -0.0, -5.506], [0.001, -0.0, -5.509], [-1.592, 2.762, -5.505], [0.002, 1.84, -4.873], [-1.592, -0.92, -4.873], [-3.187, 1.841, -4.874], [0.0, 1.841, -2.917], [-1.594, -0.92, -2.917], [-3.188, 1.841, -2.917], [-3.188, 0.0, -2.277], [0.0, 0.0, -2.277], [-1.594, 2.761, -2.277], [-3.188, 0.0, -0.32], [0.0, 0.0, -0.32], [-1.594, 2.761, -0.32], [0.0, 1.841, 0.32], [-1.594, -0.92, 0.32], [-3.188, 1.841, 0.32], [0.0, 1.841, 2.277], [-1.594, -0.92, 2.277], [-3.188, 1.841, 2.277], [-3.188, 0.0, 2.917], [0.0, 0.0, 2.917], [-1.594, 2.761, 2.917], [-3.195, 0.023, 4.89], [-0.002, -0.059, 4.846], [-1.592, 2.784, 4.89], [-0.003, 1.832, 5.506], [-1.63, -0.906, 5.55], [-3.157, 1.856, 5.549], [-0.001, 0.568, 7.538], [-3.157, 2.153, 7.543], [-1.628, -0.611, 7.545], [-2.999, 0.478, 8.503], [-1.784, 3.236, 8.507], [-4.782, -0.363, 8.861], [-1.997, 0.713, 10.192], [-2.781, 3.47, 10.199], [-4.778, -1.576, 10.397], [-4.774, 0.859, 11.601], [-2.393, -0.572, 11.776], [-2.376, 2.188, 11.826], [-4.786, -1.996, 13.206], [-3.181, 0.783, 14.379], [-1.59, 3.539, 14.384], [-4.773, -1.972, 16.12], [-4.771, 0.789, 16.835], [-2.382, -0.593, 16.896], [-2.38, 2.169, 17.803], [-3.97, -0.578, 19.325], [-0.791, 4.927, 19.324], [-2.381, 2.175, 20.888], [-4.773, -1.966, 21.732], [-4.771, 0.794, 21.814], [-2.38, -0.588, 22.675], [-0.804, 2.16, 24.211], [-3.957, 2.188, 24.212], [-2.378, -0.588, 25.683]]}, "structure_relaxed_in_r2scan": {"lattice_angstrom": [[0.0, 5.523, 0.0], [-4.783, -2.761, 0.0], [0.013, -1.991, 41.812]], "species": ["Nb", "Nb", "Sn", "Sn", "Sn", "N", "N", "N", "Ga", "Ga", "Ga", "N", "N", "N", "Ga", "Ga", "Ga", "N", "N", "N", "Ga", "Ga", "Ga", "N", "N", "N", "Ga", "Ga", "Ga", "N", "N", "N", "Ga", "Ga", "Ga", "N", "N", "N", "Ga", "Ga", "Ga", "N", "N", "N", "Ga", "Ga", "Ga", "Ga", "N", "N", "Ga", "Ga", "N", "N", "N", "Nb", "Ga", "Nb", "Nb", "Sn", "Sn", "Sn", "Sn", "Nb", "Nb", "Sn", "Sn", "Sn", "Sn", "Nb", "Nb", "Sn", "Sn", "Sn", "Sn"], "cartesian_positions_angstrom": [[-2.39, -1.38, -15.123], [-0.0, 2.758, -15.057], [0.001, -0.001, -14.297], [-1.684, 2.598, -12.761], [-3.102, 0.163, -12.761], [-1.591, 2.768, -10.665], [-3.191, -0.007, -10.665], [-4.784, 2.762, -10.712], [-4.778, -0.981, -10.061], [-1.539, -0.894, -10.06], [-3.245, 1.874, -10.044], [-1.598, 4.6, -8.098], [-4.782, -0.916, -8.098], [-3.186, 1.84, -8.089], [-0.004, 0.002, -7.464], [-3.188, -0.002, -7.464], [-1.592, 2.762, -7.463], [-3.189, 0.0, -5.506], [0.0, -0.001, -5.507], [-1.594, 2.762, -5.506], [-0.0, 1.841, -4.873], [-1.595, -0.92, -4.873], [-3.188, 1.841, -4.873], [0.0, 1.841, -2.917], [-1.594, -0.92, -2.917], [-3.188, 1.841, -2.917], [-3.188, 0.0, -2.277], [0.0, 0.0, -2.277], [-1.594, 2.761, -2.277], [-3.188, 0.0, -0.32], [0.0, 0.0, -0.32], [-1.594, 2.761, -0.32], [0.0, 1.841, 0.32], [-1.594, -0.92, 0.32], [-3.188, 1.841, 0.32], [0.0, 1.841, 2.277], [-1.594, -0.92, 2.277], [-3.188, 1.841, 2.277], [-3.188, 0.0, 2.917], [0.0, 0.0, 2.917], [-1.594, 2.761, 2.917], [-3.196, 0.023, 4.896], [0.0, -0.06, 4.838], [-1.588, 2.785, 4.896], [-0.001, 1.824, 5.506], [-1.622, -0.9, 5.547], [-3.161, 1.861, 5.547], [0.002, 0.578, 7.563], [-3.165, 2.147, 7.55], [-1.614, -0.615, 7.552], [-3.014, 0.444, 8.488], [-1.762, 3.203, 8.488], [-4.779, -0.463, 8.845], [-1.998, 0.71, 10.2], [-2.772, 3.459, 10.201], [-4.773, -1.712, 10.41], [-4.771, 0.738, 11.568], [-2.358, -0.619, 11.778], [-2.401, 2.143, 11.805], [-4.777, -2.006, 13.226], [-3.171, 0.773, 14.367], [-1.58, 3.518, 14.364], [-4.776, -1.994, 16.099], [-4.774, 0.767, 16.833], [-2.385, -0.615, 16.931], [-2.382, 2.146, 17.792], [-3.967, -0.615, 19.335], [-0.798, 4.913, 19.336], [-2.379, 2.149, 20.937], [-4.77, -1.992, 21.741], [-4.77, 0.768, 21.832], [-2.378, -0.611, 22.697], [-0.788, 2.149, 24.243], [-3.968, 2.15, 24.243], [-2.378, -0.611, 25.747]]}}], "notes_on_the_results": {"notes": ["the search could add or remove atoms at the chemical potentials given, as if from a reservoir, and the interface energy includes what that gained; had the two crystals been their only source, with pure elements left over, the same cells would give 1.89 J/m², or less if those elements reacted in turn"]}, "run_times": ["structure search with the learned potential PET-MAD (75 atoms): 276 s on 16 vCPUs (Intel Xeon).", "r²SCAN relaxation in our DFT code (75 atoms): 157 s on 16 vCPUs (AMD EPYC).", "r²SCAN single point in our DFT code (75 atoms): 319 s on 16 vCPUs (AMD EPYC)."]}